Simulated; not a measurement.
{"formula": "C", "space_group": "P6_3/mmc", "property": "dilute substitutional solute", "of": {"solute": "S"}, "method": {"name": "r²SCAN+rVV10 supercell, relaxed in a fixed cell and corrected for its strain", "program": "dft", "known_error": "In pure non-magnetic metals, plain r²SCAN missed 22 measured heats of solution by 0.13 eV on average and up to 0.5, 32 changes of volume by 0.6 Å³ and up to 3.8, with transition metals' the worst, and 18 bindings with a vacancy by 0.07 eV and up to 0.2, and all three heats at saturation were 0.3 to 0.7 eV too high."}, "notes": ["One atom of S took the place of one of C in a supercell of 80 atoms that repeats every 9.3 Å, and the atoms were relaxed in the fixed cell. Each of two unlike sites was calculated.", "No site between the atoms was calculated. Each relaxation kept its starting symmetry, so a lower form with less would have been missed. Zero-point motion and the entropy of vibrations are left out.", "An element's sites are numbered in the order in which the structure lists them."], "caution": "Some of these results are doubtful; see the notes after them.", "values": {"replaces": "C", "site": ["C", "2c", "1/3", "2/3", 0.25], "heat_of_solution_from_its_element_eV": 4.19, "heat_of_solution_at_saturation_eV": 4.19, "change_of_volume_Å3_per_solute_atom": 6.1, "strongest_binding_with_a_neighbouring_vacancy_eV": 4.55}, "structure": {"cell": {"a": 2.455, "c": 6.679}, "sites": [["C", "2b", 0, 0, 0.25], ["C", "2c", "1/3", "2/3", 0.25]], "relaxed_in": "r²SCAN+rVV10", "starting_structure": "a measured one from the Crystallography Open Database"}, "ground_state": {"method": "r²SCAN+rVV10", "program": "dft", "energy_above_hull_meV_per_atom": 0, "magnetic_order": "none"}, "notes_on_the_results": {"notes": ["Its heat of solution on C2 is 4.19 eV, counted from orthorhombic S₈ (space group Fddd). It would be 4.35 eV on C1. None of the compounds of S that were calculated would form first, so the heat at saturation is the same. The higher that is, the less dissolves.", "Relaxing moves the nearest atoms: 3 C by 0.12 Å outwards on average. By the cell's stress and the host's bulk modulus, each atom of S would swell the crystal by 6.1 Å³, or 70% of a mean atom's volume. For the fixed cell's strain, 0.03 eV has been taken off its energy there. For so large a misfit, larger cells changed the heats by up to 0.2 eV in our tests. No moment was put on the solute.", "Its binding energy with a vacancy of C1 at 1.42 Å is 4.55 eV, so they attract. There the S moves 0.05 Å away from the empty site. That is counted from the solute and the vacancy in cells of their own, with every cell corrected for its strain.", "Only the neutral solute was calculated. The host's bands only touch or overlap slightly, so the real crystal may have a gap, and a charged solute may then cost less.", "The remaining notes are on the crystal's structure and ground state.", "The ground state's bands, in r²SCAN+rVV10, touch or overlap only slightly, and that functional can close a real gap."]}, "run_times": {"this_property": ["Choice of a supercell: 2 s on 16 vCPUs (Intel Xeon).", "r²SCAN+rVV10 single point, 9 runs: from 12 s (4 atoms, 4,800 k-points) to 3.4 min (80 atoms, 240 k-points) on 16 vCPUs (AMD EPYC), summing to 19 min.", "r²SCAN+rVV10 relaxation in a fixed cell, 8 runs (3×3×3 k-mesh): from 34 s (80 atoms, 5 steps) to 1.8 min (79 atoms, 17 steps) on 16 vCPUs (AMD EPYC), summing to 8.0 min.", "Together these used 7.1 vCPU-hours.", "Its runs, timed or not, include those on the perfect crystal, but not any shared ones behind its elements' energies and its competing phases."]}}